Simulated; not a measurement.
{"formula": "V2OF5", "space_group": "P1", "property": "effective masses", "method": {"name": "r²SCAN+U without spin–orbit coupling or phonons, as the bare bands' conductivity masses, averaged over each edge's carriers at 300 K", "program": "The DFT code and BoltzTraP2 26.3.1"}, "notes": ["A carrier's mass is the harmonic mean over directions.", "The distance to the next band is the least at one k-point, among the states within 0.1 eV of the edge.", "A density-of-states mass is that of one band with both spins which would hold as many carriers.", "The moments are held in their order, which a real crystal may have lost at 300 K. Another order, even of nearly the same energy, can halve or double a heavy mass.", "Values are capped at 50 mₑ. A heavier mass is only rough, and the interpolation's noise can make it far too light.", "These masses can depend strongly on the U, and with the same U two codes differed by a quarter in one of our tests. Real carriers in such a crystal may hop as small polarons, which are left out.", "Coordinates of k are in the reciprocal axes of the conventional cell.", "The remaining notes are on the crystal's structure and ground state.", "In our tests on five chlorides and bromides, the gap in r²SCAN with a U was up to 1.5 eV too narrow. We have tested no fluoride, whose gap may be several eV too narrow.", "r²SCAN+U can choose the wrong magnetic order, or give one to a crystal that really has none."], "caution": "Some of these results are doubtful; see the notes after them.", "structure": {"cell": {"a": 5.137, "b": 5.326, "c": 12.572, "alpha": 88.12, "beta": 89.51, "gamma": 61.28}, "sites": [["V", "1a", 0, 0, 0], ["V", "1a", 0.0073, 0.0062, 0.4883], ["V", "1a", 0.2976, 0.3724, 0.1596], ["V", "1a", 0.3248, 0.3466, 0.6648], ["V", "1a", 0.6417, 0.6897, 0.333], ["V", "1a", 0.6885, 0.6628, 0.821], ["O", "1a", 0.0941, 0.656, 0.0844], ["O", "1a", 0.2467, 0.8818, 0.3903], ["O", "1a", 0.9312, 0.5388, 0.7254], ["F", "1a", 0.064, 0.4758, 0.2861], ["F", "1a", 0.1288, 0.1323, 0.1195], ["F", "1a", 0.1874, 0.2234, 0.5468], ["F", "1a", 0.2582, 0.685, 0.5854], ["F", "1a", 0.387, 0.8237, 0.9413], ["F", "1a", 0.3938, 0.0069, 0.7453], ["F", "1a", 0.4619, 0.4734, 0.7838], ["F", "1a", 0.542, 0.5281, 0.2167], ["F", "1a", 0.5826, 0.0137, 0.2486], ["F", "1a", 0.6034, 0.1868, 0.0534], ["F", "1a", 0.7106, 0.3528, 0.4174], ["F", "1a", 0.7364, 0.1431, 0.6116], ["F", "1a", 0.7777, 0.8183, 0.4513], ["F", "1a", 0.8486, 0.8959, 0.8807], ["F", "1a", 0.9141, 0.3657, 0.9243]], "relaxed_in": "r²SCAN+U (U = 1 eV on V)", "starting_structure": "a calculated one from the Materials Project"}, "values": {"electron_mass_mₑ": 18, "electron_masses_by_direction_mₑ": {"at 5° from b": 9.0, "at 6° from the normal to the bc plane": 24, "at 4° from the normal to the ab plane": "over 50"}, "electron_density_of_states_mass_mₑ": 6.5, "effective_density_of_conduction_states_at_300_K_per_cm3": 4.1e+20, "conduction_bottom_at": "zone-boundary point k = (0, 0, 0.5)", "distance_to_the_next_conduction_band_of_its_spin_eV": 0.02, "distance_to_the_conduction_bottom_of_the_other_spin_eV": 1.06, "hole_mass_mₑ": 14, "hole_masses_by_direction_mₑ": {"at 8° from [1−10]": 6.1, "at 8° from [01−1]": 29, "at 26° from [110]": "over 50"}, "hole_density_of_states_mass_mₑ": 9.6, "effective_density_of_valence_states_at_300_K_per_cm3": 7.5e+20, "valence_top_at": "near k = (0.23, −0.23, 0.24)", "distance_to_the_next_valence_band_of_its_spin_eV": 0.0, "distance_to_the_valence_top_of_the_other_spin_eV": 2.82}, "ground_state": {"method": "r²SCAN+U", "program": "dft", "energy_above_hull_meV_per_atom": 0, "magnetic_order": "ferromagnetic", "kind_of_order_is_decided_in_this_method": false}, "notes_on_the_results": {"notes": ["Electrons, whose edge lies at the zone-boundary point k = (0, 0, 0.5): 9.01 mₑ at 5° from b, 23.9 at 6° from the normal to the bc plane and 99 at 4° from the normal to the ab plane, with a harmonic mean of 18.4. Their density-of-states mass, that of one band with both spins which would hold as many carriers as all their valleys do, is 6.46 mₑ. At the edge's own wavevector, the next band of its spin lies 0.08 eV higher. Among the states within 0.1 eV of the edge, that vertical distance falls to about 0.02 eV. The other spin's edge lies about 1.06 eV higher.", "Holes, whose edge lies at a point near k = (0.23, −0.23, 0.24): 6.11 mₑ at 8° from [1−10], 28.7 at 8° from [01−1] and 84 at 26° from [110], with a harmonic mean of 14.2. Their density-of-states mass, that of one band with both spins which would hold as many carriers as all their valleys do, is 9.64 mₑ. At the edge's own wavevector, the next band of its spin lies 0.11 eV lower. Among the states within 0.1 eV of the edge, that vertical distance falls to zero. The other spin's edge lies about 2.82 eV lower.", "HSE06 puts the conduction bottom at Γ, so the electrons' masses may differ from these.", "HSE06 puts the valence top at zone-boundary point k = (0, 0.5, 0.5), so the holes' masses may differ from these.", "The gap of these bands, 1.34 eV, is well under HSE06's, 2.78, but HSE06 can overstate the gaps of such compounds, so either may be the nearer.", "The remaining notes are on the crystal's structure and ground state.", "The magnetic order is undecided, since the lowest states are too close to rank with confidence.", "The gap depends on the order: in r²SCAN+U and on the same k-points, another state, with a net moment of 1.0 μB per formula unit, has a gap that is 0.12 eV wider."], "on_the_method": {"known_error": "We have no test on magnets or on bands as narrow as its electrons' and holes', whose masses depend strongly on the functional and the U, and whose real carriers often hop as small polarons."}}, "run_times": {"this_property": ["r²SCAN+U single point with band energies, 6 runs (24 atoms, 140 k-points, spin-polarised): from 52 s (bands at 1 k-point) to 2.9 min (bands at 320 k-points) on 16 vCPUs (AMD EPYC), summing to 11 min.", "BoltzTraP2, band interpolation and Boltzmann transport (24 atoms, 11 bands, 391 irreducible k-points): 9 s on 4 vCPUs (AMD EPYC).", "Together these used 3.1 vCPU-hours."]}}